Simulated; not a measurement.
{"formula": "Li2MoF6", "space_group": "P4_2/mnm", "property": "electronic permittivity and Born charges", "method": {"name": "HSE06 perturbation theory, with the ions held, on the structure from r²SCAN+U (U = 2.7 eV on Mo), in its magnetic order", "program": "dft", "known_error": "In our tests of HSE06 on 15 magnetic insulators, beside four in which it gave no value or didn't finish, the electronic permittivity was typically 6% from the measured one, and no crystal's mean error was much over 10%, except in two compounds of Eu, whose values were 20 and 51% too high, but no tested crystal had a moment on a 4d or 5d metal."}, "notes": ["The indices and the reflectance, at normal incidence, hold well below the gap and above the vibrations, and the polarisability is by Clausius and Mossotti's relation. A single permittivity is a mean over directions, and the single index and the reflectance follow from the mean electronic permittivity. The principal indices are listed lowest first, and the birefringence is their spread.", "Tensors have x along a and y in the plane of a and b, and a Born tensor is that of the atom at its site's listed position, with a row for each direction of the field. An element's sites are numbered in the structure's order.", "The structure's stability wasn't tested in HSE06.", "The remaining notes are on the crystal's structure and ground state.", "The gap in r²SCAN+U may be too narrow, but a U on Mo or W can also open a gap in a crystal that is really a metal.", "r²SCAN+U can choose the wrong magnetic order, or give one to a crystal that really has none."], "caution": "The crystal's structure or ground state is in some doubt; see the notes after the results.", "values": {"electronic_permittivity": 2.31, "refractive_index": 1.52, "principal_refractive_indices": [1.51, 1.51, 1.538], "birefringence": 0.027, "reflectance_below_the_gap": 0.042, "electronic_polarisability_Å3_per_formula_unit": 7.21, "electronic_permittivity_tensor": [[2.28, 0, 0], [0, 2.28, 0], [0, 0, 2.36]], "born_charges_e": [{"site": "Li", "mean": 1.19, "tensor": [[1.17, 0.07, 0], [0.07, 1.17, 0], [0, 0, 1.23]]}, {"site": "Mo", "mean": 4.25, "tensor": [[4.12, 0.38, 0], [0.38, 4.12, 0], [0, 0, 4.5]]}, {"site": "F1", "mean": -1.13, "tensor": [[-1.34, -0.75, 0], [-0.75, -1.34, 0], [0, 0, -0.71]]}, {"site": "F2", "mean": -1.09, "tensor": [[-0.94, -0.32, -0.43], [-0.32, -0.94, -0.43], [-0.41, -0.41, -1.38]]}]}, "structure": {"cell": {"a": 4.644, "c": 9.221}, "sites": [["Li", "4e", 0, 0, 0.3356], ["Mo", "2a", 0, 0, 0], ["F", "4f", 0.2971, 0.2971, 0], ["F", "8j", 0.3051, 0.3051, 0.3367]], "relaxed_in": "r²SCAN+U (U = 2.7 eV on Mo)", "starting_structure": "a measured one from the Crystallography Open Database"}, "ground_state": {"method": "r²SCAN+U", "program": "dft", "energy_above_hull_meV_per_atom": 0, "magnetic_order": "ferromagnetic", "kind_of_order_is_decided_in_this_method": false}, "notes_on_the_results": {"notes": ["The remaining notes are on the crystal's structure and ground state.", "The magnetic order is undecided, since the lowest states are too close to rank with confidence.", "The gap depends on the order: in r²SCAN+U and on the same k-points, another state, with opposed spins and no net moment, has a gap that is 0.08 eV wider."]}, "run_times": {"this_property": ["HSE06 single point (18 atoms, 32 k-points, spin-polarised): 1.9 min on 16 vCPUs (Intel Xeon).", "HSE06 DFPT permittivity and Born charges with their ground state (18 atoms, 32 k-points, further k-points of its own for the field's response, spin-polarised): 3.3 min on 32 vCPUs (Intel Xeon).", "Together these used 2.3 vCPU-hours."]}}